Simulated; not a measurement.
{"formula": "Al7BN8", "space_group": "Cm", "property": "point defect", "of": {"defect": "N on Al's site", "site": ["Al", "4b", 0.2637, 0.2519, 0.5113]}, "method": {"name": "HSE06 supercell at one k-point, with the atoms relaxed from where r²SCAN left them after a search in PBEsol, and corrected for its size, with r²SCAN's changes of energy in a larger supercell of 240 atoms", "program": "VASP 6.6.1, with our DFT code for the band gap and the permittivities, and pydefect 0.10.1 for the correction", "known_error": "This sort of defect wasn't checked systematically, but donors' levels deeper than 0.1 eV were 0.3 eV from measured ones on average, and anion vacancies' 0.5 eV; those tests had no larger supercell and no relaxation in the hybrid."}, "notes": ["Only the nearest neighbours are listed, so longer bonds may be left out. An element's sites are numbered in the order in which the structure lists them.", "The remaining notes are on the crystal's structure and ground state.", "The gap in r²SCAN is typically 20 to 30% too narrow, by our tests."], "caution": "Some of these results are doubtful; see the notes after them.", "values": {"host_band_gap_eV": 5.06, "stable_charges": null, "transition_levels": [{"charges": "+2/+1", "above_valence_band_eV": 1.78, "below_conduction_band_eV": 3.27}, {"charges": "+1/0", "above_valence_band_eV": 2.47, "below_conduction_band_eV": 2.59}, {"charges": "0/-1", "above_valence_band_eV": 2.74, "below_conduction_band_eV": 2.31}, {"charges": "-1/-2", "above_valence_band_eV": null, "below_conduction_band_eV": null}], "capture_of_a_carrier": {"charge_before": 1, "captures": "electron", "zero_phonon_line_eV": 2.59, "relaxation_energy_eV": 0.96, "mean_phonon_energy_meV": 79, "huang_rhys_factor": 12.2, "classical_barrier_to_nonradiative_capture_eV": 0.69, "emission_peak_if_radiative_eV": 1.63, "emission_width_at_300_K_eV": 0.68}}, "structure": {"cell": {"a": 9.765, "b": 6.091, "c": 7.182, "beta": 132.7}, "sites": [["Al", "2a", 0, 0, 0], ["Al", "2a", 0.0951, 0, 0.6771], ["Al", "2a", 0.5158, 0, 0.004], ["Al", "4b", 0.2637, 0.2519, 0.5113], ["Al", "4b", 0.3422, 0.2446, 0.1726], ["B", "2a", 0.5887, 0, 0.6741], ["N", "2a", 0.3235, 0, 0.0039], ["N", "2a", 0.4203, 0, 0.6709], ["N", "2a", 0.7938, 0, 0.9766], ["N", "2a", 0.9055, 0, 0.6749], ["N", "4b", 0.0727, 0.2707, 0.5221], ["N", "4b", 0.1504, 0.2458, 0.1743]], "relaxed_in": "r²SCAN", "starting_structure": "an ordered model of a disordered alloy, made by putting other elements into a structure from the Materials Project or the Crystallography Open Database and relaxing it with the learned potential PET-OMat"}, "ground_state": {"method": "r²SCAN", "program": "our DFT code", "energy_above_hull_meV_per_atom": 136, "magnetic_order": "none"}, "notes_on_the_results": {"notes": ["Charges from +2 to −2 were calculated, in a supercell of 96 atoms whose images lie 9.8 Å apart. There, at one mean-value k-point, away from Γ, VASP relaxed 90 defect structures with PBEsol, and then, with r²SCAN, the best at each charge that the defect held. A relaxation stops, often at its first step in the second functional, once it is predicted to gain under 4 meV more in the first or 8 meV in the second, and that gain is counted. One that runs out of steps may have up to 50 meV left. The size correction (after Kumagai and Oba) uses a static permittivity of 8.9 to 9.6 by axis. Each of three sites of Al had its own search through the charges. The numbers here are for the site Al4, on which the defect costs least in r²SCAN, to within 0.05 eV, at a charge of 0. Of the five sites that Al has, only three were calculated.", "VASP then relaxed the perfect cell and five of the defect's structures in HSE06, on the same lattice. The perfect cell's atoms moved by up to 0.01 Å, which gained 0.01 eV, and the defect's structures were given the same moves beforehand. The valence-band top is the perfect cell's highest level, moved by r²SCAN's step from its k-point to the true top. The gap of 5.06 eV is HSE06's by our DFT code on r²SCAN's structure, less the 0.03 eV by which relaxing narrowed it at the cell's k-point.", "With r²SCAN, VASP also relaxed the states that are stable or nearly so in a larger supercell, of 240 atoms whose images lie 14.4 Å apart, and corrected them likewise. That changed their energies by −0.06 eV at +2, +0.10 eV at +1, 0.00 eV at 0, +0.03 eV at −1 and −0.07 eV at −2. HSE06 wasn't run in that cell, and its energies at those charges are given the same changes. A still larger cell might move a level by up to as much again, either way.", "At a charge of +2 the larger supercell lowered the energy by 0.15 eV against the nearest other charges', so the first one was relaxed again with r²SCAN, from HSE06's structure. It ended 0.07 eV lower than before, in much the same form as the larger cell's. HSE06's own relaxation has already reached that form, so its energy at that charge is given a change of +0.01 eV instead.", "The level (+2/+1) lies 1.78 eV above the valence-band top and 3.27 eV below the conduction-band bottom. (+1/0) lies 2.47 eV above the valence-band top and 2.59 eV below the conduction-band bottom. (0/−1) lies 2.74 eV above the valence-band top and 2.31 eV below the conduction-band bottom.", "At a charge of +2, it has 3 N at 1.28 to 1.41 Å, where Al had 4 N at 1.84 to 1.92 Å (of which 1 N is now 2.61 Å away), and lies 0.7 Å off the site, and one N atom has moved 0.8 Å off its site. At a charge of +1, with one unpaired electron and 62% of the atoms' spin on one N, it has 3 N at 1.36 to 1.46 Å, where Al had 4 N at 1.84 to 1.92 Å (of which 1 N is now 2.69 Å away), and lies 0.4 Å off the site. At a charge of 0, it has 3 N at 1.50 to 1.57 Å, where Al had 4 N at 1.84 to 1.92 Å (of which 1 N is now 2.68 Å away), and lies 0.3 Å off the site. At a charge of −1, with one unpaired electron and 76% of the atoms' spin on one N, it has 2 N at 1.44 Å, where Al had 4 N at 1.84 to 1.92 Å (of which 2 N are now 2.62 to 2.73 Å away), and lies 0.8 Å off the site. At a charge of −2, it has 2 N at 1.55 Å, where Al had 4 N at 1.84 to 1.92 Å (of which 2 N are now 2.74 to 2.89 Å away), and lies 1.0 Å off the site.", "The defect's own relaxation in HSE06 gained 0.20 eV at +2, 0.02 eV at +1, 0.02 eV at 0, 0.02 eV at −1 and 0.01 eV at −2.", "At a charge of +1 the defect can capture an electron from the conduction-band bottom, which frees 2.59 eV. The atoms then move, by 3.1 amu^½ Å in mass-weighted distance, and give 0.96 eV to phonons, so the emission peaks at 1.63 eV. Of that relaxation, 0.25 eV is the correction for the cell's size, mostly for the ions' polarisation beyond it. The motion and its forces are only those within the cell. By the forces that set off that motion, the phonons' mean energy is 79 meV, and so the Huang–Rhys factor is 12. That makes the band 0.65 eV wide at half its height in the cold, and 0.68 eV at 300 K. The two states' parabolas cross 0.69 eV up, which is the classical barrier to capture without light. Any error in HSE06's gap passes into these energies. Stiff modes rule the phonons' mean energy, so the Huang–Rhys factor is a lower bound. In our one test, HSE06 put the emission of C in GaN 0.6 eV too low.", "The study in r²SCAN has these doubts, which the hybrid hasn't tested. A separate search, for the crystal's doping limits, found this defect lower in the first supercell, with a formation energy at the valence-band top of 17.30 eV at a charge of −3 and 22.63 eV at −4, though perhaps on another site. So a stable charge or a level may be missing or wrong here.", "HSE06 often makes so wide a gap too narrow, by a few tenths of an eV or, in the widest, by over 2 eV, so levels may lie further from one edge or both than is given, and one just inside the true gap may be missed.", "At some charges this defect may have a lower structure than the one that is described here, on this site or another. So the values that this is likeliest to change aren't given, and the others are for the structures that were found."]}, "run_times": {"this_property": ["Our DFT code, r²SCAN single point (16 atoms, 4×4×4 k-mesh): 10 s on 4 vCPUs (AMD EPYC).", "Our DFT code, HSE06 single point (16 atoms, 32 k-points): 18 s on 16 vCPUs (AMD EPYC).", "Our DFT code, r²SCAN single point with band energies (16 atoms, 108 k-points, bands at 4 k-points): 11 s on 4 vCPUs (AMD EPYC).", "Our DFT code, r²SCAN DFPT Γ-point phonons, permittivity and Born charges with their ground state (16 atoms, 4×4×4 k-mesh, further k-points of its own for the field's response): 24 s on 16 vCPUs (AMD EPYC).", "pydefect, finite-size charge corrections, 88 runs: 1 to 3 s each on 4 vCPUs, summing to 3.1 min.", "Its runs, timed or not, include those on the perfect crystal, and the semilocal search for the defect's structures."]}}